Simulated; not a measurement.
{"formula": "ZnP2", "space_group": "Pna2_1", "property": "Bader charges", "method": {"name": "r²SCAN, with Bader's analysis of the density", "program": "our DFT code", "known_error": "In our tests on over 100 crystals, our DFT code's and VASP's mean charges of an element differed by 0.01 e in the median, and by about 0.3 e at most, in perchlorates, where our DFT code's match a calculation with all the electrons."}, "notes": ["A Bader charge is not an oxidation state: in a salt it's usually smaller, and in an alloy it also counts how the atoms share the space.", "Our own script averages the atoms' charges, and gives any maximum of the density on a bond between two like atoms of a non-metal or metalloid to those atoms.", "The remaining notes are on the crystal's structure and ground state.", "The gap in r²SCAN is typically 20 to 30% too narrow, by our tests."], "values": {"mean_charges_e": {"Zn": 0.65, "P": -0.33}, "mean_basin_volumes_Å3": {"Zn": 15.2, "P": 21.9}}, "structure": {"cell": {"a": 9.228, "b": 5.108, "c": 5.005}, "sites": [["Zn", "4a", 0.1481, 0.0969, 0], ["P", "4a", 0.0034, 0.7414, 0.156], ["P", "4a", 0.132, 0.4306, 0.3354]], "relaxed_in": "r²SCAN", "starting_structure": "a calculated one from the Alexandria database"}, "ground_state": {"method": "r²SCAN", "program": "our DFT code", "energy_above_hull_meV_per_atom": 0, "magnetic_order": "none"}, "run_times": {"this_property": ["Our DFT code, r²SCAN single point with Bader charges (12 atoms, 180 k-points): 25 s on 4 vCPUs (AMD EPYC)."]}}